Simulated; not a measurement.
{"material": "amorphous Ge₁₄Te₃₄Se₃₀S₂₂", "family": "infrared chalcogenide glasses", "design": {"base": "Te", "second": "Se", "second_percent": 30, "third": "Ge", "third_percent": 14, "fourth": "S", "fourth_percent": 22}, "nominal_atomic_percent": {"Ge": 14.0, "S": 22.0, "Se": 30.0, "Te": 34.0}, "method": "One cell of this glass, which learned potentials quenched from the melt and DFT then relaxed. One cell's values scatter about the glass's. The melts were cooled under a load, which was chosen to bring six trial glasses near their measured densities. So fast a quench leaves more disorder than a real glass has, and the composition may really crystallise or unmix. VASP then calculated the cells in r²SCAN+rVV10 at one k-point, without spin. A cell counts as relaxed if no force is over 0.15 eV/Å. A learned potential proposes how the ions follow a strain or a field, and directions in which it slides are pinned. That can leave one cell's modulus a fifth too high. The moduli are Voigt's averages, an upper bound. Neighbours are counted within 0.4 Å of the sum of their covalent radii but not across four-membered rings, and their means are over the atoms. The mean bond length averages each kind of bond's median. The formation energy is from the elements' crystals and molecules, whose runs had their own cutoff and k-meshes, with no correction. The electrons' responses are plain r²SCAN's. The spectrum is of independent electrons on a finer mesh, with the empty bands raised by HSE06's shift. Tauc's line is fitted where α is 100,000 to 400,000 per cm. The index is at 1550 nm, from that spectrum alone. The index leaves out the defects' absorption, below the Tauc gap or under 0.25 eV in r²SCAN. A nearly gapless cell's index can be a fifth from the others'.", "check_against_measurements": {"summary": "Against measurements on chalcogenide films and glasses, this method's mean error, and its root-mean-square error in a change, were: density 3% low and 4% (32 cases, and 1 with no value); Young's modulus 14% low and 20% (32 cases); index 7% high and 11% (18 cases); dielectric constant κ 4% high and 24% (8 cases, and 2 with no value); Tauc gap 22% low and 29% (27 cases). Over amorphous materials of all sorts, they were 1% high and 2% for 50 bond lengths, and 1% high and 13% for 53 coordination numbers. Between like materials the Tauc gap did no better than predicting no change. There were too few cases to judge dielectric constant κ. No formation energy or thermal conductivity was compared.", "properties": {"density": {"bar": "met", "least_change_taken_as_resolved": "10%"}, "Young's modulus": {"bar": "missed, with an error in a change of 20%, against a bar of 13% and 44% for predicting no change", "least_change_taken_as_resolved": "22%"}, "refractive index": {"bar": "missed, with an error in a change of 11%, against a bar of 3.5% and 22% for predicting no change", "least_change_taken_as_resolved": "13%"}, "mean bond length": {"bar": "missed, with an error in a change of 2.7% among films, against a bar of 2% and 22% for predicting no change", "least_change_taken_as_resolved": "4%"}, "mean coordination number": {"bar": "missed, with an error in a change of 13% (15% among films), against a bar of 10% and 69% for predicting no change", "least_change_taken_as_resolved": "17%"}}, "failed": {"Tauc gap, between like materials": "an error in a change of 29%, against a bar of 9% and 24% for predicting no change"}}, "atoms_in_the_cell": {"Ge": 14, "S": 22, "Se": 30, "Te": 34}, "density_g_per_cm3": 4.546, "youngs_modulus_gpa": 15.83, "mean_coordination": 2.38, "mean_bond_length_angstrom": 2.478, "formation_energy_ev_per_atom": -0.045, "bulk_modulus_gpa": 13.412, "shear_modulus_gpa": 6.073, "failures": [], "structure_from_the_learned_potential": {"cubic_cell_side_angstrom": 14.582, "positions_angstrom": {"Ge": [[3.28, 7.101, 11.78], [1.183, 2.934, 4.208], [2.19, 5.304, 13.869], [12.186, 7.605, 1.327], [0.023, 9.096, 6.489], [2.516, 7.843, 8.526], [14.399, 4.933, 1.683], [1.742, 0.728, 6.816], [2.325, 11.537, 13.296], [9.745, 8.805, 14.535], [4.581, 9.254, 6.435], [4.226, 0.383, 8.478], [14.177, 0.322, 9.634], [2.154, 14.43, 11.27]], "S": [[1.006, 7.171, 7.03], [3.251, 4.139, 0.86], [6.212, 0.139, 7.529], [11.609, 7.791, 13.75], [2.926, 4.866, 11.814], [0.46, 10.526, 12.568], [1.599, 0.769, 4.577], [3.372, 9.843, 8.198], [9.369, 10.948, 13.997], [4.31, 0.121, 10.694], [9.321, 1.287, 13.592], [2.137, 13.809, 13.416], [14.513, 3.885, 5.778], [10.323, 8.581, 2.132], [5.521, 7.23, 6.982], [14.578, 5.0, 14.022], [14.191, 0.767, 7.437], [5.339, 7.764, 11.189], [1.596, 7.886, 10.525], [4.131, 6.304, 8.278], [0.153, 2.774, 2.232], [12.059, 0.251, 10.163]], "Se": [[0.862, 12.921, 10.009], [6.026, 4.045, 11.135], [6.276, 10.827, 6.22], [1.091, 6.454, 2.878], [12.716, 8.294, 5.282], [8.037, 4.605, 12.253], [12.387, 7.281, 9.976], [2.868, 10.819, 0.904], [0.835, 1.832, 11.043], [3.247, 4.13, 4.398], [3.066, 2.367, 7.859], [3.144, 8.951, 4.528], [2.964, 13.35, 7.285], [10.786, 13.59, 4.035], [7.895, 13.269, 11.939], [2.839, 7.565, 14.048], [6.713, 8.578, 2.808], [12.096, 5.341, 2.037], [13.012, 14.215, 4.2], [12.283, 3.593, 9.191], [11.194, 11.171, 11.226], [13.468, 12.989, 0.58], [13.947, 10.381, 8.308], [1.398, 10.487, 5.08], [8.721, 5.158, 1.511], [10.369, 6.454, 10.841], [4.837, 2.301, 4.345], [8.716, 12.748, 8.48], [7.918, 7.727, 13.555], [3.825, 11.037, 11.598]], "Te": [[8.859, 2.908, 2.944], [6.281, 14.091, 2.746], [2.198, 12.918, 2.22], [9.747, 2.792, 11.736], [13.538, 12.346, 6.15], [9.135, 0.708, 5.191], [6.993, 3.622, 4.923], [6.305, 5.061, 0.881], [5.088, 6.625, 2.849], [12.391, 5.698, 7.914], [6.755, 3.754, 8.741], [9.472, 6.017, 7.547], [9.429, 6.192, 4.83], [10.017, 12.395, 1.278], [11.061, 1.691, 0.682], [7.791, 1.196, 9.089], [6.38, 13.494, 14.005], [9.789, 8.993, 8.004], [14.529, 8.673, 1.656], [13.22, 1.774, 13.457], [7.999, 11.869, 3.056], [5.766, 9.548, 12.782], [4.285, 12.672, 3.971], [3.094, 1.836, 0.071], [10.773, 2.096, 7.085], [7.813, 8.724, 5.159], [5.834, 1.634, 14.0], [11.111, 11.551, 8.832], [12.578, 13.831, 12.531], [7.18, 11.562, 10.111], [8.81, 8.557, 10.602], [11.609, 10.629, 5.037], [12.169, 3.592, 5.129], [13.303, 10.678, 14.248]]}}, "structure_relaxed_by_dft": {"cubic_cell_side_angstrom": 14.548, "positions_angstrom": {"Ge": [[3.249, 7.115, 11.723], [1.15, 2.97, 4.225], [2.185, 5.331, 13.854], [12.174, 7.661, 1.419], [0.016, 9.046, 6.435], [2.465, 7.821, 8.504], [14.353, 4.982, 1.722], [1.739, 0.678, 6.723], [2.31, 11.577, 13.366], [9.721, 8.814, 0.023], [4.51, 9.077, 6.363], [4.244, 0.282, 8.391], [14.159, 0.291, 9.602], [2.19, 14.389, 11.217]], "S": [[1.085, 7.132, 6.898], [3.229, 4.115, 0.861], [6.289, 0.032, 7.563], [11.633, 7.883, 13.788], [2.891, 4.87, 11.79], [0.431, 10.555, 12.69], [1.471, 0.776, 4.498], [3.384, 9.8, 8.127], [9.299, 10.966, 14.051], [4.344, 0.086, 10.617], [9.339, 1.303, 13.755], [2.097, 13.846, 13.397], [0.041, 3.879, 5.914], [10.28, 8.603, 2.206], [5.356, 7.012, 6.907], [14.518, 5.06, 14.023], [14.16, 0.723, 7.391], [5.277, 7.865, 11.107], [1.538, 7.92, 10.499], [4.067, 6.251, 8.395], [0.084, 2.818, 2.275], [12.054, 0.167, 10.196]], "Se": [[0.894, 12.867, 9.98], [6.053, 4.176, 10.975], [6.333, 10.532, 6.075], [1.062, 6.466, 2.975], [12.616, 8.255, 5.298], [8.08, 4.651, 12.088], [12.462, 7.203, 10.192], [2.905, 10.885, 1.022], [0.914, 1.832, 10.91], [3.228, 4.185, 4.396], [3.148, 2.289, 7.705], [3.115, 8.975, 4.407], [2.974, 13.238, 7.144], [10.62, 13.573, 4.191], [7.943, 13.077, 11.584], [2.802, 7.624, 13.975], [6.622, 8.547, 2.574], [12.051, 5.402, 2.113], [12.868, 14.194, 4.303], [12.329, 3.493, 9.328], [10.87, 10.717, 11.152], [13.571, 13.102, 0.681], [14.02, 10.263, 8.336], [1.388, 10.479, 5.06], [8.625, 5.276, 1.579], [10.404, 6.3, 10.944], [4.786, 2.496, 3.884], [8.816, 12.423, 8.167], [7.927, 7.748, 13.517], [3.736, 11.096, 11.572]], "Te": [[8.703, 2.892, 2.963], [6.332, 14.111, 2.189], [2.206, 12.954, 2.373], [9.673, 2.666, 11.794], [13.439, 12.37, 6.206], [9.092, 0.909, 5.207], [6.921, 3.937, 4.841], [6.272, 4.794, 0.971], [4.9, 6.701, 2.476], [12.661, 5.667, 8.132], [6.772, 3.71, 8.588], [9.546, 5.89, 7.848], [9.466, 5.769, 5.092], [10.041, 12.367, 1.34], [11.142, 1.899, 0.749], [7.673, 1.166, 9.23], [6.455, 13.409, 13.693], [9.661, 8.708, 7.953], [14.525, 8.716, 1.735], [13.223, 1.805, 13.423], [7.911, 11.91, 2.996], [5.642, 9.645, 12.703], [4.413, 13.254, 3.991], [3.014, 1.853, 14.484], [10.859, 2.258, 7.231], [7.625, 8.548, 4.962], [5.75, 1.549, 13.708], [11.211, 11.27, 8.825], [12.68, 13.807, 12.606], [7.19, 11.373, 9.789], [8.859, 8.439, 10.682], [11.5, 10.611, 5.142], [12.174, 3.903, 5.349], [13.294, 10.759, 14.437]]}}, "run_times": ["melt and quench on a learned NEP in LAMMPS, and an anneal on PET-MAD-S 1.6, 6 runs (100 atoms): 1,081 to 1,139 s each on 4 vCPUs (AMD EPYC).", "r²SCAN+rVV10 relaxation in VASP, 6 runs (100 atoms): 691 to 2,208 s each on 16 vCPUs (AMD EPYC).", "r²SCAN response to a field in VASP, with no result, 3 runs: 134 to 153 s each on 16 vCPUs (AMD EPYC, Intel Xeon).", "r²SCAN+rVV10 elastic constants in VASP, with no result: 1,161 s on 16 vCPUs (AMD EPYC).", "HSE06 levels in VASP, 4 runs (100 atoms): 180 to 273 s each on 16 vCPUs (AMD EPYC, Intel Xeon).", "r²SCAN optical spectrum in VASP, 4 runs (100 atoms): 850 to 943 s each on 16 vCPUs (AMD EPYC).", "r²SCAN+rVV10 elastic constants in VASP, 5 runs (100 atoms): 1,274 to 2,850 s each on 16 vCPUs (AMD EPYC, Intel Xeon).", "r²SCAN response to a field in VASP (100 atoms): 7,356 s on 16 vCPUs (AMD EPYC).", "r²SCAN+rVV10 force constants in VASP (100 atoms): 800 s on 16 vCPUs (AMD EPYC)."]}